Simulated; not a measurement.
{"formula": "Ti2Ga", "space_group": "P6_3/mmc", "property": "vacancy", "of": {"defect": "Ti vacancy", "site": ["Ti", "2a", 0, 0, 0], "charge": 0}, "method": {"name": "r²SCAN supercell, relaxed in a fixed cell", "program": "dft", "known_error": "In 25 pure metals the vacancy's energy was 0.3 eV from the measured one on average and up to 1.1 eV off; no alloy or metallic compound was checked, and of magnetic compounds only two oxides, whose O vacancies were 0.3 and 0.9 eV too high."}, "notes": ["It is in a ferromagnetic supercell of 54 atoms that repeats every 9.5 Å.", "In the compound the chemical potential of Ti is at most its element's, and wherever it is lower, the vacancy costs less by as much.", "An element's sites are numbered in the order in which the structure lists them.", "The remaining notes are on the crystal's structure and ground state.", "r²SCAN can give a metal moments that are too large, or that the real one lacks, and can choose the wrong order."], "caution": "The crystal's structure or ground state is in some doubt; see the notes after the results.", "structure": {"cell": {"a": 4.519, "c": 5.467}, "sites": [["Ti", "2a", 0, 0, 0], ["Ti", "2c", "1/3", "2/3", 0.25], ["Ga", "2d", "1/3", "2/3", 0.75]], "relaxed_in": "r²SCAN", "starting_structure": "a measured one from the Crystallography Open Database"}, "values": {"formation_energy_with_its_atom_put_in_its_element_eV": 1.71, "the_same_with_no_atom_moved_eV": 2.01, "element_as": "ω-Ti (space group P6/mmm, lower in r²SCAN than its usual form)", "change_of_net_moment_muB": -4.8}, "ground_state": {"method": "r²SCAN", "program": "dft", "energy_above_hull_meV_per_atom": 0, "magnetic_order": "ferromagnetic"}, "notes_on_the_results": {"notes": ["Of the sites that DFT relaxed, the cheapest is Ti1.", "Relaxing moves the nearest atoms: 8 Ti by 0.10 Å inwards on average; 6 Ga by 0.08 Å outwards.", "A learned potential (PET-OMat) gave DFT its first guesses, and found no other low minimum by pushing the atoms around this vacancy. Also relaxed: another Ti1, 0.08 eV higher (its largest move is Ti's 0.15 Å); Ti2, 0.23 eV higher (its largest move is Ga's 0.19 Å). Part of that comparison is only on the relaxation's coarser k-points.", "The remaining notes are on the crystal's structure and ground state.", "In its magnetic order, a distortion shifts atoms by up to 0.06 Å, which is averaged out in the structure that is given."]}, "run_times": {"this_property": ["The learned potential PET-OMat, relaxations of a supercell with a vacancy (53 atoms, 3 defect positions): 40 s on 16 vCPUs (AMD EPYC).", "r²SCAN relaxation in a fixed cell, 4 runs (3×3×3 k-mesh, spin-polarised): from 44 s (53 atoms, 5 steps) to 70 s (53 atoms, 4 steps) on 16 vCPUs (AMD EPYC), summing to 3.6 min.", "r²SCAN single point, 6 runs (spin-polarised): from 11 s (6 atoms, 1,764 k-points) to 2.3 min (53 atoms, 196 k-points) on 16 vCPUs (AMD EPYC), summing to 6.9 min.", "r²SCAN single point (6 atoms, 243 k-points, spin-polarised): 8 s on 4 vCPUs (AMD EPYC).", "Together these used 3.0 vCPU-hours.", "Its runs, timed or not, include those on the perfect crystal, but not any shared ones behind its element's energy."]}}